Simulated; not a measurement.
{"formula": "SrMg4Ag", "space_group": "Pmma", "property": "electric field gradients and quadrupole couplings", "method": {"name": "r²SCAN", "program": "dft", "known_error": "In our tests on 74 crystals, 83 quadrupole couplings of various elements lay typically 10% from the measured ones, and within 25% four times in five, though small ones can be far off."}, "notes": ["The gradients are for atoms at rest. Vzz is the tensor's principal value of largest size. A coupling is the size of eQVzz/h, for the isotope's tabulated quadrupole moment Q (Stone, IAEA, INDC(NDS)-0833, 2021). A site's number counts its element's sites in the structure's order."], "caution": "Some of these results are doubtful; see the notes after them.", "values": {"sites": {"Sr": {"Vzz_1e21_V_per_m2": 2.85, "asymmetry": 0.34, "isotope": "87Sr", "quadrupole_coupling_size_MHz": 21.0, "highest_NQR_line_MHz": 3.47}, "Mg1": {"Vzz_1e21_V_per_m2": -1.57, "asymmetry": 0.1, "Vzz_axis": "towards a neighbouring Ag", "isotope": "25Mg", "quadrupole_coupling_size_MHz": 7.55, "highest_NQR_line_MHz": 2.26}, "Mg2": {"Vzz_1e21_V_per_m2": 0.37, "asymmetry": 0.77, "Vzz_axis": "along a", "isotope": "25Mg", "quadrupole_coupling_size_MHz": 1.76, "highest_NQR_line_MHz": 0.484}, "Mg3": {"Vzz_1e21_V_per_m2": 0.65, "asymmetry": 0.34, "Vzz_axis": "at 89° to its shortest bond (to Ag)", "isotope": "25Mg", "quadrupole_coupling_size_MHz": 3.12, "highest_NQR_line_MHz": 0.914}, "Ag": {"Vzz_1e21_V_per_m2": 2.83, "asymmetry": 0.34}}}, "structure": {"cell": {"a": 8.881, "b": 4.45, "c": 7.905}, "sites": [["Sr", "2e", 0.25, 0, 0.3982], ["Mg", "2a", 0, 0, 0], ["Mg", "2f", 0.25, 0.5, 0.0439], ["Mg", "4j", 0.0623, 0.5, 0.7071], ["Ag", "2e", 0.25, 0, 0.8041]], "relaxed_in": "r²SCAN", "starting_structure": "a calculated one from the Alexandria database"}, "ground_state": {"method": "r²SCAN", "program": "dft", "energy_above_hull_meV_per_atom": 17, "magnetic_order": "none"}, "notes_on_the_results": {"notes": ["At Mg2, a coarser mesh of k-points changes the gradient by 10%.", "At Sr and Ag, a coarser mesh of k-points may change the gradient by up to a quarter, or by 0.04 × 10²¹ V/m² where it is small."]}, "run_times": {"this_property": ["r²SCAN single point with electric field gradients, 2 runs (12 atoms): 13 s (600 k-points) and 13 s (320 k-points) on 16 vCPUs (AMD EPYC)."]}}